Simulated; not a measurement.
{"formula": "AgIn3P2Se2", "space_group": "P-4m2", "property": "point defect", "of": {"defect": "Ni on In's site", "site": ["In", "1d", 0, 0, 0.5]}, "method": {"name": "r²SCAN+rVV10 supercell at one k-point, searched from several starting structures in PBEsol, corrected for its size, and set against HSE06's band edges", "program": "VASP 6.6.1, with our DFT code for the band edges and the permittivity, and pydefect 0.10.1 for the correction", "known_error": "Twenty-nine levels of Ti to Cu, nearly all in tetrahedral semiconductors, were 0.2 eV from measured ones on average, but both in gaps of over 3.5 eV were 0.8 too high; formation energies were 0.5 eV off for Schottky and Frenkel pairs, nearly all in halides, and a like calculation of neutral oxygen vacancies was 0.8 eV off."}, "notes": ["Charges from +1 to −3 were calculated, in a supercell of 64 atoms whose images lie 11.8 Å apart. There, at one mean-value k-point, away from Γ, VASP relaxed 23 defect structures with PBEsol, and then, with r²SCAN+rVV10, the best at each charge that the defect held. A relaxation stops, often at its first step in the second functional, once it is predicted to gain under 4 meV more in the first or 8 meV in the second, and that gain is counted. One that runs out of steps may have up to 50 meV left. The size correction (after Kumagai and Oba) uses a static permittivity of 10.3 to 11.2 by axis, from our DFT code's perturbation theory with r²SCAN. That functional gives this crystal a direct gap of only 0.47 eV, so the permittivity is a rough one, from a coarse k-mesh that avoids the points of high symmetry. Of two sites it is on the one that is lowest at a charge of −1, by 0.46 eV in PBEsol. Its other charges were started only there, and on another site its levels may differ.", "Where Ni has a partly filled d or f shell, its levels are less sure, since r²SCAN misplaces such a shell.", "Only the nearest neighbours are listed, so longer bonds may be left out.", "The remaining notes are on the crystal's structure and ground state.", "r²SCAN+rVV10 puts Cu's and Ag's filled d levels too high, so such a compound's gap is typically 0.6 to 1.1 eV too narrow, and can close."], "caution": "Some of these results are doubtful; see the notes after them.", "structure": {"cell": {"a": 4.175, "c": 12.172}, "sites": [["Ag", "1a", 0, 0, 0], ["In", "1d", 0, 0, 0.5], ["In", "2f", 0.5, 0.5, 0.2597], ["P", "2g", 0, 0.5, 0.3795], ["Se", "2g", 0, 0.5, 0.8686]], "relaxed_in": "r²SCAN+rVV10", "starting_structure": "a calculated one, made by putting other elements into a structure from the Materials Project or the Crystallography Open Database and relaxing it with the learned potential PET-OMat"}, "values": {"host_band_gap_eV": 0.94, "stable_charges": [0, -1], "further_charges_may_be_stable": true, "transition_levels": [{"charges": "0/-1", "above_valence_band_eV": null, "below_conduction_band_eV": null}], "formation_energy_with_fermi_level_at_valence_band_top_eV": {"0": null, "-1": 2.5, "-2": 3.65, "-3": 5.22}, "formation_energy_with_fermi_level_in_mid_gap_eV": 2.04, "growth_for_these_energies": {"favours_the_defect": "most", "chemical_potentials_from_elements_at_0_K_eV": {"Ni": -1.22, "In": -0.64}, "in_equilibrium_with": ["the phases into which the crystal would decompose, in its place", "elemental Ag", "solid AgP₂ from the Materials Project", "solid InP from the Materials Project", "solid NiP₂ from the Materials Project"]}, "unpaired_electrons": {"-1": 2}}, "ground_state": {"method": "r²SCAN+rVV10", "program": "our DFT code", "energy_above_hull_meV_per_atom": 12, "magnetic_order": "none"}, "notes_on_the_results": {"notes": ["Aligned by the mean electrostatic potential, HSE06's valence-band top lies 0.33 eV below r²SCAN+rVV10's, and its conduction-band bottom 0.18 eV above r²SCAN+rVV10's, whose gap is 0.42 eV with the supercell's settings. Unless it is said below, a deep level stays put while those edges move, so its depth changes by that edge's shift.", "The level (0/−1) isn't given: a further hole may well be held like the one before it, but this method can't show how deeply. It isn't known whether the defect can turn positive.", "At a charge of −1, with two unpaired electrons and 68% of the atoms' spin on one Ni, it has 4 P at 2.28 Å, where In had 4 P at 2.55 Å.", "These energies put the crystal 12 meV per atom above its competing phases of other formulas, which is within the functional's error, so it is taken as level with them, which narrows the chemical potentials' range or fixes them.", "These numbers aren't settled, and are only for information. With the Fermi level at the valence-band top, the formation energy came out at 2.44 eV or less at a charge of 0. A bound isn't a run's energy, but that of the next charge with a weakly bound carrier added.", "With the Fermi level at the valence-band top, the formation energy is 3.40 eV at a charge of +1. By these runs that charge is never stable, and in a larger cell the defect may not keep it."]}, "run_times": {"this_property": ["Our DFT code, r²SCAN single point, 2 runs (8 atoms): 8 s (50 k-points) and 14 s (243 k-points) on 4 vCPUs (AMD EPYC).", "Our DFT code, r²SCAN single point with band energies, 2 runs (8 atoms, 128 k-points): 12 s (bands at 3 k-points) and 20 s (bands at 78 k-points) on 4 vCPUs (AMD EPYC).", "Our DFT code, HSE06 single point, 2 runs (8 atoms, 147 k-points): 49 to 68 s each on 16 vCPUs (AMD EPYC).", "Our DFT code, r²SCAN single point with band energies (8 atoms, 147 k-points, bands at 4 k-points): 12 s on 4 vCPUs (AMD EPYC).", "Our DFT code, r²SCAN DFPT permittivity and Born charges with their ground state (8 atoms, 36 k-points): 3.8 min on 4 vCPUs (AMD EPYC).", "Our DFT code, r²SCAN DFPT Γ-point phonons with their ground state (8 atoms, 36 k-points): 12 min on 4 vCPUs (AMD EPYC).", "pydefect, finite-size charge corrections, 23 runs: 2 to 3 s each on 4 vCPUs, summing to 56 s.", "Its runs, timed or not, include those on the perfect crystal, and any on an element, but not those behind its hull of competing phases."]}}